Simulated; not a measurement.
{"formula": "Na2Ge3P3", "space_group": "C2/m", "property": "point defect", "of": {"defect": "C on P's site", "site": ["P", "4i", 0.373, 0, 0.4373]}, "method": {"name": "r²SCAN supercell at one k-point, searched from several starting structures in PBEsol, corrected for its size, and set against HSE06's band edges", "program": "VASP 6.6.1, with our DFT code for the band edges and the permittivity, and pydefect 0.10.1 for the correction", "known_error": "Twenty-four acceptors' levels were 0.26 eV from measured ones on average, and mostly too deep; formation energies were 0.5 eV off for Schottky and Frenkel pairs, nearly all in halides, and a like calculation of neutral oxygen vacancies was 0.8 eV off."}, "notes": ["Only the nearest neighbours are listed, so longer bonds may be left out.", "The remaining notes are on the crystal's structure and ground state.", "The gap in r²SCAN is typically 20 to 30% too narrow, by our tests."], "caution": "Some of these results are doubtful; see the notes after them.", "values": {"host_band_gap_eV": 1.73, "stable_charges": [0, -1], "further_charges_may_be_stable": true, "transition_levels": [{"charges": "0/-1", "above_valence_band_eV": null, "below_conduction_band_eV": null}], "formation_energy_with_fermi_level_at_valence_band_top_eV": {"0": null, "-1": 2.93}, "formation_energy_with_fermi_level_in_mid_gap_eV": 2.06, "growth_for_these_energies": {"favours_the_defect": "most", "chemical_potentials_from_elements_at_0_K_eV": {"C": 0.0, "P": -0.39}, "in_equilibrium_with": ["elemental C", "elemental Ge", "solid NaGeP from OQMD"]}}, "structure": {"cell": {"a": 17.614, "b": 3.615, "c": 11.374, "beta": 93.06}, "sites": [["Na", "4i", 0.1531, 0, 0.0345], ["Na", "4i", 0.1674, 0, 0.3608], ["Ge", "4i", 0.01, 0, 0.207], ["Ge", "4i", 0.0433, 0, 0.5885], ["Ge", "4i", 0.3273, 0, 0.2376], ["P", "4i", 0.2522, 0, 0.804], ["P", "4i", 0.373, 0, 0.4373], ["P", "4i", 0.4356, 0, 0.1288]], "relaxed_in": "r²SCAN", "starting_structure": "a calculated one from the Open Quantum Materials Database"}, "ground_state": {"method": "r²SCAN", "program": "our DFT code", "energy_above_hull_meV_per_atom": 0, "magnetic_order": "none"}, "notes_on_the_results": {"notes": ["Charges from +1 to −1 were calculated, in a supercell of 48 atoms whose images lie 10.3 Å apart. There, at one mean-value k-point, away from Γ, VASP relaxed ten defect structures with PBEsol, and then, with r²SCAN, the best at each charge that the defect held. A relaxation stops, often at its first step in the second functional, once it is predicted to gain under 4 meV more in the first or 8 meV in the second, and that gain is counted. One that runs out of steps may have up to 50 meV left. The size correction (after Kumagai and Oba) uses a static permittivity of 11.3 to 13.0 by axis. Of three sites it is on the one that is lowest at a charge of −1, by 0.03 and 0.63 eV in PBEsol. Its other charges were started only there, and on another site its levels may differ.", "Aligned by the mean electrostatic potential, HSE06's valence-band top lies 0.19 eV below r²SCAN's, and its conduction-band bottom 0.15 eV above r²SCAN's, whose gap is 1.39 eV with the supercell's settings. Unless it is said below, a deep level stays put while those edges move, so its depth changes by that edge's shift.", "The level (0/−1) isn't settled: at a charge of 0, the search for a trapped hole found only one that has at most a quarter of its orbital on any one atom, and whose depth this method can't give. Such a carrier can still be a small polaron that one atom shares with its neighbours. By r²SCAN or r²SCAN+rVV10, with the self-interaction taken out, most that we examined had over two thirds of their orbital on seven atoms. It isn't known whether the defect can turn positive.", "At a charge of −1, it has 3 Ge at 2.02 Å, where P had 3 Ge at 2.36 Å.", "These further numbers aren't settled. A state at a charge of 0 isn't counted, since a carrier might trap itself more deeply. If it is counted, then by r²SCAN's own states, at +1, 0 and −1, (0/−1) lies 0.17 eV above the valence-band top. At a charge of 0 the search for a trapped hole found one that is bound by 0.32 eV, but only 16% of it lies on its leading atom. The distortion that traps the hole costs 0.26 eV, so that its light would peak at 1.15 eV.", "These numbers aren't settled, and are only for information. With the Fermi level at the valence-band top, the formation energy came out at 2.87 eV or less at a charge of 0. A bound isn't a run's energy, but that of the next charge with a weakly bound carrier added.", "With the Fermi level at the valence-band top, the formation energy is 2.95 eV at a charge of +1. By these runs that charge is never stable, and in a larger cell the defect may not keep it."]}, "run_times": {"this_property": ["Our DFT code, r²SCAN single point (16 atoms, 48 k-points): 19 s on 4 vCPUs (Intel Xeon).", "Our DFT code, HSE06 single point with band energies (16 atoms, 60 k-points, bands at 6 k-points): 2.5 min on 32 vCPUs (Intel Xeon).", "Our DFT code, r²SCAN single point with band energies (16 atoms, 60 k-points, bands at 4 k-points): 24 s on 4 vCPUs (Intel Xeon).", "Our DFT code, r²SCAN DFPT Γ-point phonons, permittivity and Born charges with their ground state (16 atoms, 60 k-points, further k-points of its own for the field's response): 80 s on 16 vCPUs (AMD EPYC).", "pydefect, finite-size charge corrections, 39 runs: 2 to 3 s each on 4 vCPUs (AMD EPYC), summing to 92 s.", "Its runs, timed or not, include those on the perfect crystal, and any on an element, but not those behind its hull of competing phases."]}}